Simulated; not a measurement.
{"formula": "Mn3Si", "space_group": "Pm-3n", "property": "magnetic moments under pressure", "method": {"name": "r²SCAN, from cells of slightly less and more volume with the shape and atoms relaxed, at 0 K", "program": "dft", "known_error": "In our tests of r²SCAN on three strongly magnetic metals, the net moment's fall with pressure was within 12% of the measured one in two of them, but three times too small in YFe₂, and in 29 crystals whose d ln m/d ln V was 1 or more, another meta-GGA found no magnetic order in half, and typically differed by a factor of two in the rest."}, "notes": ["r²SCAN can give V, Cr or Mn moments that are too large, or that the real metal lacks, and may then make it far too soft. In one test, on ten metals in which a third or more of the atoms were of those elements and had at least 1 μB, three bulk moduli were 24 to 43% below the measured ones, and the rest within 18%.", "The remaining notes are on the crystal's structure and ground state.", "Another structure of this formula, one from the Materials Project in space group I4mm, lies 50 meV per atom below the crystal.", "r²SCAN can give a metal moments that are too large, or that the real one lacks, and can choose the wrong order."], "caution": "The crystal's structure or ground state is in some doubt; see the notes after the results.", "structure": {"cell": {"a": 4.671}, "sites": [["Mn", "6c", 0.25, 0, 0.5], ["Si", "2a", 0, 0, 0]], "relaxed_in": "r²SCAN", "starting_structure": "a calculated one from the Alexandria database"}, "values": {"log_moment_slope_with_log_volume": 1.4, "hydrostatic_bulk_modulus_GPa": 80.9}, "ground_state": {"method": "r²SCAN", "program": "dft", "energy_above_hull_meV_per_atom": 111, "magnetic_order": "antiferromagnetic", "kind_of_order_is_decided_in_this_method": false}, "notes_on_the_results": {"notes": ["With 2% less and more volume (steps of 0.02 in ln V), and the shape and atoms relaxed, in the same magnetic order, the pressure changes by +1.66 and −1.57 GPa, which is a bulk modulus of 80.9 GPa.", "The integral of the spin density's size, which is 2.44 μB per atom, changes by −2.90% when squeezed and by +2.70% when stretched, so d ln m/d ln V is 1.40.", "The remaining notes are on the crystal's structure and ground state.", "The crystal lies 111 meV per atom above another structure of this formula, one from our own calculations in space group I4/mmm.", "The magnetic order is undecided, since the lowest states are too close to rank with confidence.", "A non-collinear magnetic order, of which none was calculated, is likely to be lower.", "In its magnetic order, a distortion strains the crystal by up to 1.3% and shifts atoms by up to 0.05 Å, which is averaged out in the structure that is given."]}, "run_times": {"this_property": ["r²SCAN relaxation in a fixed cell, 5 runs (16 atoms, 448 k-points, spin-polarised): from 10 s (1 step) to 64 s (5 steps) on 16 vCPUs, summing to 2.7 min."]}}